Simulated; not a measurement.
{"material": "amorphous Si₀.₈Ti₀.₂O₂ on monolayer MoTe₂", "family": "amorphous insulators on monolayer channels", "design": {"channel": "MoTe2", "host": "Si", "guest": "Ti", "share": 0.2, "nitrogen": 0}, "what": "one cell of amorphous Si₀.₈Ti₀.₂O₂", "formula": "Ti8O80Si32", "method": "Quenched from the melt with the learned potential PET-MAD, which also gave the vibrations, and relaxed with its cell in r²SCAN (our DFT code). The gap with vibrations is from one snapshot, so its difference from the gap at rest is noisy. A gap is at Γ. It passes over one filled level for every 20 anions, and up to as many empty ones that are spread over fewer than ten atoms. The optical permittivity is from r²SCAN in VASP.", "check_against_measurements": {"summary": "This method failed its check, against 20 barriers for holes by photoemission on MoS₂ and WS₂ of one or more layers. A change of insulator was 1.31 eV off (root mean square), where 0.5 was allowed and predicting no change gives 1.28. The values were 1.0 eV off, and the worst, one each of TiO₂ and ZnO, 2.5 eV. Three changes of channel on silica were 0.95 eV off, against 0.57. Six conduction edges by internal photoemission were from 0.4 eV too low to 1.4 eV too high. These figures are from before hydrogen was tethered to the anions in the melt. The channel's gap, which the barrier for electrons subtracts, is unchecked, as are the density, the permittivity and the bonds.", "properties": {}}, "caveats": ["By our own rule, a cell is partly crystallised if its cations' strongest Bragg peak is over half a perfect crystal's. Glassy ones have 0.15 to 0.4 of it, and some lie between.", "The hybrid's gaps of these glasses can miss those of real films by about 2 eV either way. Silica's is 9.9 eV against a measured 8.9 (Afanas'ev and Stesmans, 2000)."], "quench_ps": 13.8, "partly_crystallised": false, "density_g_cm3": 2.397, "optical_permittivity_zz": 2.529, "gap_ev": {"r2scan": 4.2, "hse06": 5.522, "dielectric_dependent_pbe0": 7.831, "dielectric_dependent_pbe0_with_vibrations": 7.417}, "cations": {"Si": {"anions_around": 4.031, "median_bond_angstrom": 1.622}, "Ti": {"anions_around": 4.125, "median_bond_angstrom": 1.806}}, "largest_force_left_ev_angstrom": 0.015, "structure_from_learned_potential": {"lattice_angstrom": [[12.082, 0.0, 0.0], [0.0, 12.082, 0.0], [0.0, 0.0, 12.082]], "sites_fractional": [["O", 0.0061, 0.7113, 0.6868], ["O", 0.3686, 0.3584, 0.3353], ["O", 0.7326, 0.247, 0.7788], ["O", 0.4651, 0.8669, 0.9485], ["O", 0.8969, 0.7216, 0.0577], ["O", 0.5308, 0.4467, 0.011], ["O", 0.013, 0.1321, 0.425], ["Ti", 0.8591, 0.5929, 0.3228], ["O", 0.8061, 0.5634, 0.1846], ["O", 0.7299, 0.3844, 0.9593], ["O", 0.2213, 0.8635, 0.2058], ["O", 0.7829, 0.123, 0.9443], ["O", 0.7599, 0.5278, 0.4112], ["O", 0.6106, 0.1618, 0.5525], ["Si", 0.3787, 0.7724, 0.6994], ["O", 0.3072, 0.7056, 0.6078], ["Si", 0.3345, 0.229, 0.35], ["Si", 0.4779, 0.1616, 0.5525], ["O", 0.0668, 0.8561, 0.0524], ["O", 0.4366, 0.0497, 0.6127], ["O", 0.3525, 0.3366, 0.8259], ["Ti", 0.1254, 0.8054, 0.306], ["Ti", 0.2567, 0.3447, 0.9408], ["Si", 0.7051, 0.9136, 0.7247], ["Si", 0.6233, 0.354, 0.0342], ["O", 0.998, 0.5426, 0.8218], ["Si", 0.4682, 0.9999, 0.9503], ["O", 0.9899, 0.5071, 0.5977], ["O", 0.7242, 0.2032, 0.3764], ["Si", 0.779, 0.3572, 0.8383], ["Si", 0.2268, 0.4569, 0.6255], ["Si", 0.9534, 0.0076, 0.3991], ["O", 0.4077, 0.057, 0.0559], ["O", 0.2158, 0.2254, 0.4126], ["O", 0.6919, 0.0393, 0.763], ["O", 0.9948, 0.5493, 0.3821], ["Si", 0.3566, 0.0284, 0.7177], ["O", 0.6587, 0.8312, 0.8208], ["O", 0.8364, 0.8803, 0.7117], ["O", 0.427, 0.1708, 0.4284], ["Ti", 0.0194, 0.2677, 0.9375], ["O", 0.0303, 0.344, 0.4419], ["Si", 0.3021, 0.1218, 0.1062], ["O", 0.1805, 0.4837, 0.502], ["O", 0.6929, 0.114, 0.1455], ["Si", 0.6671, 0.121, 0.0148], ["O", 0.626, 0.5358, 0.5861], ["O", 0.0509, 0.1762, 0.6414], ["O", 0.8288, 0.9402, 0.3977], ["Si", 0.7228, 0.2208, 0.5092], ["Si", 0.0274, 0.7311, 0.082], ["O", 0.4164, 0.0507, 0.8368], ["Si", 0.0273, 0.5269, 0.9503], ["Si", 0.0463, 0.4721, 0.4776], ["O", 0.1944, 0.3299, 0.6606], ["O", 0.712, 0.3524, 0.5305], ["O", 0.7222, 0.6322, 0.9837], ["O", 0.5444, 0.3986, 0.7418], ["Si", 0.1904, 0.9016, 0.0812], ["O", 0.4279, 0.2593, 0.629], ["O", 0.4471, 0.5184, 0.2176], ["Si", 0.8806, 0.7604, 0.668], ["Si", 0.4419, 0.471, 0.3436], ["O", 0.5898, 0.6011, 0.791], ["O", 0.0017, 0.1797, 0.0558], ["O", 0.7512, 0.4578, 0.7558], ["O", 0.8696, 0.2597, 0.1981], ["Si", 0.1592, 0.2094, 0.7083], ["Si", 0.9359, 0.1073, 0.6218], ["O", 0.6625, 0.7841, 0.4545], ["O", 0.9507, 0.9981, 0.5485], ["O", 0.394, 0.5721, 0.4172], ["O", 0.0957, 0.4061, 0.9662], ["O", 0.1997, 0.036, 0.084], ["Ti", 0.3484, 0.7077, 0.4641], ["O", 0.0884, 0.6333, 0.0061], ["O", 0.2636, 0.8385, 0.9885], ["Si", 0.0391, 0.5808, 0.7006], ["O", 0.1701, 0.5483, 0.7064], ["Ti", 0.7297, 0.2316, 0.2311], ["O", 0.0471, 0.9104, 0.3727], ["O", 0.3265, 0.1627, 0.2318], ["Ti", 0.6962, 0.6889, 0.8446], ["O", 0.2753, 0.2322, 0.0329], ["O", 0.1345, 0.2315, 0.8434], ["O", 0.9103, 0.5101, 0.0111], ["O", 0.6374, 0.9129, 0.609], ["O", 0.8334, 0.7369, 0.3305], ["Si", 0.3722, 0.7721, 0.9468], ["O", 0.5893, 0.2303, 0.9931], ["O", 0.8595, 0.7601, 0.5373], ["Si", 0.6639, 0.4648, 0.478], ["O", 0.0767, 0.2358, 0.2491], ["Si", 0.8276, 0.6055, 0.0604], ["O", 0.4082, 0.6723, 0.0278], ["O", 0.5614, 0.4387, 0.3957], ["O", 0.9005, 0.0981, 0.7557], ["O", 0.4552, 0.8186, 0.4608], ["O", 0.0501, 0.7096, 0.2126], ["O", 0.3591, 0.4619, 0.6439], ["O", 0.3025, 0.4594, 0.0202], ["Si", 0.6287, 0.4984, 0.7147], ["Si", 0.7938, 0.8156, 0.4326], ["Si", 0.7809, 0.1253, 0.8088], ["Si", 0.9724, 0.1708, 0.1913], ["O", 0.5059, 0.7631, 0.6525], ["Si", 0.5648, 0.8205, 0.5417], ["O", 0.2208, 0.738, 0.3977], ["O", 0.8327, 0.179, 0.5705], ["O", 0.9407, 0.0568, 0.2533], ["O", 0.8049, 0.6761, 0.7435], ["O", 0.5979, 0.0191, 0.9684], ["O", 0.6517, 0.3447, 0.1653], ["Ti", 0.4243, 0.5305, 0.0723], ["Si", 0.4208, 0.3625, 0.7116], ["O", 0.3627, 0.7216, 0.8226], ["O", 0.3287, 0.898, 0.7091], ["Si", 0.0844, 0.2351, 0.3842], ["O", 0.9096, 0.3261, 0.8599], ["O", 0.2501, 0.1109, 0.7072]]}, "structure_after_r2scan": {"lattice_angstrom": [[12.301, 0.37, -0.075], [0.37, 12.114, 0.062], [-0.075, 0.062, 11.923]], "sites_fractional": [["O", 0.9965, 0.7081, 0.6811], ["O", 0.3591, 0.359, 0.3356], ["O", 0.7414, 0.2464, 0.7821], ["O", 0.4732, 0.8662, 0.9675], ["O", 0.9091, 0.7219, 0.0713], ["O", 0.5349, 0.45, 0.0052], ["O", 0.0268, 0.1219, 0.424], ["Ti", 0.8346, 0.5934, 0.3248], ["O", 0.7982, 0.5657, 0.1808], ["O", 0.7364, 0.381, 0.9654], ["O", 0.2325, 0.8579, 0.207], ["O", 0.7837, 0.1095, 0.9451], ["O", 0.729, 0.5378, 0.408], ["O", 0.6138, 0.1692, 0.552], ["Si", 0.3964, 0.7748, 0.7003], ["O", 0.3275, 0.7015, 0.6155], ["Si", 0.3302, 0.2306, 0.3539], ["Si", 0.4838, 0.1652, 0.5574], ["O", 0.0759, 0.8537, 0.0555], ["O", 0.4475, 0.0535, 0.6172], ["O", 0.3462, 0.3418, 0.828], ["Ti", 0.1365, 0.8037, 0.3057], ["Ti", 0.2597, 0.3517, 0.9492], ["Si", 0.7015, 0.9195, 0.7186], ["Si", 0.6277, 0.3534, 0.033], ["O", 0.9896, 0.5463, 0.8234], ["Si", 0.4716, 0.999, 0.9583], ["O", 0.9782, 0.5021, 0.5996], ["O", 0.7299, 0.2012, 0.3779], ["Si", 0.7816, 0.3559, 0.841], ["Si", 0.2132, 0.4487, 0.6204], ["Si", 0.9555, 0.0081, 0.3948], ["O", 0.4086, 0.0594, 0.0617], ["O", 0.2133, 0.2282, 0.4148], ["O", 0.6943, 0.0455, 0.7572], ["O", 0.9689, 0.5401, 0.3807], ["Si", 0.364, 0.029, 0.7168], ["O", 0.6591, 0.839, 0.8168], ["O", 0.8298, 0.8793, 0.7008], ["O", 0.4263, 0.1747, 0.4341], ["Ti", 0.0258, 0.2704, 0.9375], ["O", 0.02, 0.3359, 0.4459], ["Si", 0.2993, 0.12, 0.1107], ["O", 0.1618, 0.4776, 0.4963], ["O", 0.6977, 0.1115, 0.1463], ["Si", 0.6694, 0.1175, 0.014], ["O", 0.609, 0.5336, 0.5892], ["O", 0.0493, 0.1662, 0.6426], ["O", 0.8322, 0.9453, 0.3887], ["Si", 0.7242, 0.2229, 0.5108], ["Si", 0.0392, 0.7293, 0.0852], ["O", 0.4173, 0.0453, 0.8407], ["Si", 0.0314, 0.5293, 0.9506], ["Si", 0.0299, 0.4645, 0.4771], ["O", 0.1835, 0.3239, 0.6578], ["O", 0.7166, 0.3549, 0.5307], ["O", 0.7437, 0.6435, 0.9728], ["O", 0.5306, 0.4109, 0.7507], ["Si", 0.1958, 0.9008, 0.0824], ["O", 0.4354, 0.2601, 0.6394], ["O", 0.4518, 0.5092, 0.22], ["Si", 0.8728, 0.7589, 0.6554], ["Si", 0.4354, 0.4634, 0.3469], ["O", 0.5887, 0.6078, 0.7976], ["O", 0.0035, 0.1802, 0.0539], ["O", 0.7404, 0.456, 0.7584], ["O", 0.8655, 0.267, 0.1904], ["Si", 0.1554, 0.2034, 0.7062], ["Si", 0.9379, 0.1011, 0.623], ["O", 0.6632, 0.8024, 0.4436], ["O", 0.9512, 0.9952, 0.5439], ["O", 0.3882, 0.5687, 0.4168], ["O", 0.1036, 0.4075, 0.9595], ["O", 0.2027, 0.035, 0.089], ["Ti", 0.356, 0.7078, 0.468], ["O", 0.0937, 0.6328, 0.0008], ["O", 0.2695, 0.8457, 0.9837], ["Si", 0.0289, 0.5769, 0.6989], ["O", 0.1586, 0.5419, 0.7035], ["Ti", 0.7337, 0.2277, 0.2303], ["O", 0.0457, 0.9067, 0.3626], ["O", 0.323, 0.1611, 0.2373], ["Ti", 0.6976, 0.6934, 0.8343], ["O", 0.2662, 0.2315, 0.0362], ["O", 0.1302, 0.2211, 0.8417], ["O", 0.9243, 0.5116, 0.0223], ["O", 0.6302, 0.9216, 0.6038], ["O", 0.823, 0.7406, 0.3158], ["Si", 0.3823, 0.7773, 0.9535], ["O", 0.5964, 0.2329, 0.9874], ["O", 0.8586, 0.7601, 0.5221], ["Si", 0.6511, 0.4636, 0.4808], ["O", 0.0709, 0.2371, 0.2495], ["Si", 0.8389, 0.6119, 0.0627], ["O", 0.4082, 0.674, 0.0379], ["O", 0.5507, 0.4228, 0.4056], ["O", 0.9029, 0.0862, 0.7566], ["O", 0.4558, 0.8182, 0.4578], ["O", 0.0749, 0.7024, 0.2141], ["O", 0.3431, 0.4543, 0.6359], ["O", 0.3069, 0.4593, 0.0309], ["Si", 0.6171, 0.5012, 0.7213], ["Si", 0.7924, 0.8242, 0.4185], ["Si", 0.7852, 0.1199, 0.8089], ["Si", 0.9701, 0.1772, 0.1893], ["O", 0.5204, 0.7655, 0.6493], ["Si", 0.5667, 0.8275, 0.5351], ["O", 0.2238, 0.7438, 0.4136], ["O", 0.8343, 0.1778, 0.573], ["O", 0.9363, 0.0666, 0.2537], ["O", 0.7941, 0.6756, 0.7215], ["O", 0.5978, 0.0206, 0.9718], ["O", 0.6484, 0.3412, 0.1673], ["Ti", 0.4277, 0.5293, 0.0741], ["Si", 0.4152, 0.3667, 0.7149], ["O", 0.385, 0.7295, 0.8274], ["O", 0.3413, 0.9004, 0.7015], ["Si", 0.0833, 0.2304, 0.3861], ["O", 0.9134, 0.3302, 0.8588], ["O", 0.2548, 0.1102, 0.7018]]}, "run_times": ["r²SCAN and HSE06 on the channel in our DFT code, 2 runs (3 to 12 atoms): 17 to 235 s each on 16 vCPUs (AMD EPYC, Intel Xeon).", "melt, quench and vibrations of the glass with PET-MAD, 6 runs (120 atoms): 1,881 to 2,859 s each on 4 vCPUs (AMD EPYC).", "r²SCAN relaxation of the glass in our DFT code, 6 runs (120 atoms): 203 to 392 s each on 16 vCPUs (AMD EPYC).", "levels of the glass in our DFT code, once with HSE06 and twice with dielectric-dependent PBE0, 6 runs (120 atoms): 291 to 526 s each on 16 vCPUs (AMD EPYC, Intel Xeon).", "melt and quench of the film with PET-MAD, 16 runs (162 atoms): 2,437 to 8,293 s each on 4 vCPUs (AMD EPYC).", "relaxation of the sheet on the film with PET-MAD and D3, 16 runs (198 atoms): 532 to 1,060 s each on 4 vCPUs (AMD EPYC).", "r²SCAN+rVV10 relaxation of the stack in our DFT code, 16 runs (198 atoms): 106 to 205 s each on 16 vCPUs (AMD EPYC, Intel Xeon)."]}